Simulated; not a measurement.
{"formula": "Ba2SrV2O8", "space_group": "R-3m", "property": "elastic stiffness", "method": {"name": "r²SCAN, from the stresses under strains of about 1% with the atoms relaxed, at 0 K", "program": "dft", "known_error": "In our tests of r²SCAN on semiconductors and insulators without moments, the bulk modulus was typically 6% from the measured one (167 crystals), and the shear modulus 4%, mostly too high (57)."}, "notes": ["The constants are the independent ones, in Voigt's notation, with x along a and y in the plane of a and b.", "The first three moduli are a polycrystal's, as Hill's means of Reuss's and Voigt's bounds, and they give the sound speeds and the Debye temperature. The hydrostatic bulk modulus is a single crystal's, in the limit of zero pressure. The minimum conductivity is Cahill's estimate of what vibrations alone would carry in the same solid fully disordered, at high temperature, and isn't the crystal's.", "An elastically stable crystal can still have unstable vibrations.", "The remaining notes are on the crystal's structure and ground state.", "In our tests on thirteen oxides of pentavalent V, the gap in r²SCAN was from 13% narrower than the measured one to 30% wider, and more often wider."], "caution": "The crystal's structure or ground state is in some doubt; see the notes after the results.", "structure": {"cell": {"a": 5.742, "c": 21.05}, "sites": [["Ba", "6c", 0, 0, 0.2033], ["Sr", "3a", 0, 0, 0], ["V", "6c", 0, 0, 0.4037], ["O", "6c", 0, 0, 0.3237], ["O", "18h", 0.163, 0.837, 0.5694]], "relaxed_in": "r²SCAN", "starting_structure": "a calculated one from the Open Quantum Materials Database"}, "values": {"bulk_modulus_GPa": 81.6, "shear_modulus_GPa": 33.9, "young_modulus_GPa": 89.4, "poisson_ratio": 0.32, "elastically_stable": true, "elastic_constants_GPa": {"C11": 114, "C12": 54.0, "C13": 59.8, "C33": 175, "C44": 33.1, "C14": -2.6}, "density_g_per_cm3": 4.91, "hydrostatic_bulk_modulus_GPa": 79.8, "bulk_modulus_bounds_GPa": [79.8, 83.3], "shear_modulus_bounds_GPa": [33.3, 34.5], "universal_anisotropy_index": 0.23, "bulk_over_shear_modulus": 2.41, "young_moduli_along_x_y_z_GPa": [81.2, 81.2, 132], "linear_compressibilities_along_x_y_z_per_TPa": [5.17, 5.17, 2.18], "longitudinal_sound_speed_km_per_s": 5.08, "transverse_sound_speed_km_per_s": 2.63, "mean_sound_speed_km_per_s": 2.94, "debye_temperature_K": 352, "minimum_lattice_thermal_conductivity_W_per_m_K": 0.93}, "ground_state": {"method": "r²SCAN", "program": "dft", "energy_above_hull_meV_per_atom": 16, "magnetic_order": "none"}, "notes_on_the_results": {"notes": ["The remaining notes are on the crystal's structure and ground state.", "Another structure of this formula, one from the Materials Project in space group R3m, lies 7 meV per atom below the crystal."]}, "run_times": {"this_property": ["r²SCAN relaxation in a fixed cell for the elastic constants, 4 runs (13 atoms, 108 k-points): from 11 s to 15 s (both of those: 5 steps) on 16 vCPUs (AMD EPYC), summing to 52 s.", "r²SCAN relaxation in a fixed cell for the elastic constants (13 atoms, 108 k-points, 3 steps): 13 s on 4 vCPUs (Intel Xeon).", "Together these used 15 vCPU-minutes."]}}